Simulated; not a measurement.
{"formula": "V2Pd9Zn", "space_group": "P4/mmm", "property": "electric field gradients and quadrupole couplings", "method": {"name": "r²SCAN", "program": "our DFT code", "known_error": "In our tests on 74 crystals, none a known magnet or with a U, 83 quadrupole couplings lay typically 10% from the measured ones, but small ones can be far off, and in four salts with nearly degenerate d orbitals Fe's Mössbauer splittings were mostly 1.6 to 3 times too large."}, "notes": ["The gradients are for atoms at rest. Vzz is the tensor's principal value of largest size. A coupling is the size of eQVzz/h, for the isotope's tabulated quadrupole moment Q (Stone, IAEA, INDC(NDS)-0833, 2021). A site's number counts its element's sites in the structure's order.", "The gradients are those of the magnetic state, whose order, uneven filling of the orbitals or slight distortion can give a site a gradient or an asymmetry that the structure's symmetry forbids. Where it makes a site's atoms differ, the largest is given. An NQR line leaves out the hyperfine field of that order, which would split it.", "The remaining notes are on the crystal's structure and ground state.", "r²SCAN can give a metal moments that are too large, or that the real one lacks, and can choose the wrong order."], "caution": "Some of these results are doubtful; see the notes after them.", "structure": {"cell": {"a": 3.858, "c": 11.705}, "sites": [["V", "2g", 0, 0, 0.3274], ["Pd", "1c", 0.5, 0.5, 0], ["Pd", "2e", 0, 0.5, 0.5], ["Pd", "2h", 0.5, 0.5, 0.3353], ["Pd", "4i", 0, 0.5, 0.1703], ["Zn", "1a", 0, 0, 0]], "relaxed_in": "r²SCAN", "starting_structure": "a calculated one from the Alexandria database"}, "values": {"sites": {"V": {"Vzz_1e21_V_per_m2": -1.45, "asymmetry": 0.0, "Vzz_axis": "along c", "isotope": "51V", "quadrupole_coupling_size_MHz": 1.83, "highest_NQR_line_MHz": 0.392}, "Pd1": {"Vzz_1e21_V_per_m2": -3.88, "asymmetry": 0.0, "isotope": "105Pd", "quadrupole_coupling_size_MHz": 61.9, "highest_NQR_line_MHz": 18.6}, "Pd2": {"Vzz_1e21_V_per_m2": -4.9, "asymmetry": 0.14, "isotope": "105Pd", "quadrupole_coupling_size_MHz": 78.3, "highest_NQR_line_MHz": 23.4}, "Pd3": {"Vzz_1e21_V_per_m2": -7.23, "asymmetry": 0.0, "isotope": "105Pd", "quadrupole_coupling_size_MHz": 115, "highest_NQR_line_MHz": 34.6}, "Pd4": {"Vzz_1e21_V_per_m2": -5.71, "asymmetry": 0.31, "isotope": "105Pd", "quadrupole_coupling_size_MHz": 91.1, "highest_NQR_line_MHz": 26.8}, "Zn": {"Vzz_1e21_V_per_m2": 0.87, "asymmetry": 0.0, "isotope": "67Zn", "quadrupole_coupling_size_MHz": 2.56, "highest_NQR_line_MHz": 0.767}}}, "ground_state": {"method": "r²SCAN", "program": "our DFT code", "energy_above_hull_meV_per_atom": 2, "magnetic_order": "antiferromagnetic"}, "notes_on_the_results": {"notes": ["By Löwdin's projections, V's d orbitals hold 3.68 electrons, and dxy + dx²−y² − (dxz + dyz)/2 − dz² is −0.09, with z along the axis of Vzz. These counts move charge from anions to cations, so they compare only between sites with like neighbours, and to about 0.03 electron. A positive imbalance makes Vzz more positive, but uneven p orbitals, which aren't counted, often outweigh it.", "The gradient at Pd1, Pd2, Pd3 and Pd4 is what is left of large parts that cancel. In our repeats of gradients over 0.3 × 10²¹ V/m² that passed our other checks, our DFT code's and VASP's sizes differed by over a quarter at 3 of 36 sites of Pd and 12 of 55 of Pt.", "At Pd1, Pd2, Pd3, Pd4 and Zn, a coarser mesh of k-points may change the gradient by up to a quarter, or by 0.04 × 10²¹ V/m² where it is small."]}, "run_times": {"this_property": ["Our DFT code, r²SCAN single point with electric field gradients, 2 runs (24 atoms, spin-polarised): 71 s (294 k-points) and 2.3 min (576 k-points) on 16 vCPUs (AMD EPYC).", "Our DFT code, r²SCAN single point (24 atoms, 294 k-points, spin-polarised): 84 s on 16 vCPUs (AMD EPYC).", "Together these used 79 vCPU-minutes."]}}